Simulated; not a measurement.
{"what": "The least recoil energy that knocks O off a surface, as in sputtering and in the ion step of plasma atomic layer etching", "surface": "a rearranged form of bare β-Ga₂O₃(010)", "kick": "It's given to the O atom, 50° from the outward normal, towards one azimuth that was drawn at random from those with no atom straight ahead.", "series": "Other records change the material, its ending, the modifier, its coverage, the kicked atoms or the angle.", "method": "Born–Oppenheimer molecular dynamics in plane-wave PAW DFT, with r²SCAN in VASP, a cutoff of 400 eV and no dipole correction. It has Γ alone, Gaussian smearing of 0.08 eV, whose free energy it follows, and the PAW files Ga_d and O.", "search": "The kicked atoms are given one common velocity, and the rest start still, at 0 K. Velocity Verlet moves them on VASP's forces, with no thermostat and a time step that keeps each move under about 0.1 Å. As bonds stretch, the electrons are solved again from spin-polarised starts, and a lower state is taken. A trial near the threshold then goes back to about where that state became the lower. The energy that it still gains is added to the outward motion of the kicked atoms and their ligands. A trial ends once the leading atom has turned back, or has come clear, with whatever it carries, by 2.5 Å more than the covalent radii's sum and at least 4 Å, or by 0.8 Å less once it's over the whole slab and pulled by under 0.2 eV/Å. One that does neither in 1.6 ps or 700 steps, or that nears the slab's next image, counts as not leaving. One that is clear counts as leaving if it has energy to spare. That is its kinetic energy along the normal, less the binding that remains and the numerical drift of the total energy, of which a hot molecule, or one with atoms that weren't kicked, is charged only its rise's share. The binding comes from the slab and the fragment calculated apart, each neutral and as it stands. Kicks are tried until one that takes it off and one that doesn't lie within 6%. That assumes that a stronger kick never does less, which can fail where the atom runs into others or can take them with it. Where that seemed likely, a weaker kick was tried too.", "limits": "This is one site and one direction, and counts only the first flight. What leaves is taken to be neutral, and the electrons stay in their lowest state that was found. Their total spin is free to change, which a real flight may be too quick for, and would then cost more. There are no vibrations, which would spread the threshold, and no spin–orbit coupling, which would lower it for a heavy open-shell atom. It isn't the ion energy at which sputtering begins, since an ion passes on only part of its energy, and that has to be turned outwards.", "check_against_measurements": "Three thresholds in r²SCAN were checked against electron-beam damage. A threshold's largest part is the energy to free an atom, which was checked by 24 elements' cohesive energies, without zero-point or spin–orbit terms. In r²SCAN those are a mean of 0.36 eV (6%) off, and the differences between elements 0.51 eV (25%), of which 94% have the right sign. The three thresholds meet the marks that were set beforehand, and those differences miss theirs, of 20%. Neither check has a surface of this sort, so it's unchecked.", "slab": "Ga₄₈O₇₂, over 137 Å². The slab was cut from the bulk crystal, with 6 planes, of which the lowest 2 are held. Its back is bare and relaxed. All that, and any count in its name, describes the surface as it was first made. A further search with nothing added, on learned potentials and then in DFT, found a rearranged form, which is the start here. Its energy against the first, in eV a cell, is -1.19 in r²SCAN+rVV10, -2.11 in RPBE and -1.30 in rev-vdW-DF2. Back bonds broken: 10 Ga–O. New ones: 14 Ga–O. A real surface needn't have this form. Its lattice is r²SCAN+rVV10's, from our DFT code. Its free atoms were relaxed in r²SCAN in VASP, to a largest force of 0.03 eV/Å.", "threshold_in_r²SCAN": {"eV": 9.18, "between_eV": [8.88, 9.368], "found": "where the spare energy vanishes, by interpolation", "the_O_leaves_just_above_it_as": "O", "ratio_to_the_frozen_removal_energy": 1.45, "note": "After a kick of 8.88 eV, O comes clear, but too slowly along the normal to get away. It then still has 1.1 eV of sideways motion, and wasn't followed further, so it might bounce off, and a kick under this threshold remove it in the end."}, "the_kicked_atoms": {"about": "In r²SCAN, before the kick. Bonds are judged by distance, up to 1.25 times the covalent radii's sum, but none is counted between a compound's cations, and only one for an H on a non-metal. Bader's charges scatter by about 0.1 e between like atoms.", "kicked_mass_Da": 16.0, "depth_of_the_O_under_the_highest_atom_Å": 0.0, "bonds_to_the_rest_Å": {"O–Ga": [1.83, 1.84]}, "Bader_charges_e": {"the_kicked_O": -1.18, "mean_of_the_atoms_that_hold_it": {"Ga": 1.87}}, "the_slab's_gap_on_these_k_points_eV": 1.99}, "frozen_removal_energy": {"about": "The energy to take the kicked atoms far away with every atom frozen, theirs and the slab's, as single points on the r²SCAN structure. The slab and the free atoms are each neutral, and each the lowest that a few starting spins led to. The other methods start from r²SCAN's electronic states, and only rVV10 has long-range dispersion. Nothing relaxes, so it's more than a desorption energy.", "eV": {"r²SCAN": 6.33, "r²SCAN+rVV10": 6.38, "PBEsol": 6.65, "RPBE": 5.84, "HSE06": 6.22}, "the_methods": "agree that it costs energy", "spread_eV": 0.81, "spread_%_of_r²SCAN's": 12.8, "moments_in_r²SCAN_μB": {"free O": 2, "the slab that is left": 0.0}}, "trials_in_r²SCAN": [{"kick_eV": 8.88, "outcome": "O comes clear, but would fall back", "after_fs": 100, "steps_calculated": 66, "highest_rise_Å": 2.59, "kinetic_energy_along_the_normal_eV": 0.03, "binding_that_remains_eV": 0.11, "spare_eV": -0.14, "gained_by_changes_of_spin_state_eV": 0.05, "drift_of_the_total_energy_%_of_the_kick": 0.7}, {"kick_eV": 9.368, "outcome": "O leaves", "after_fs": 74, "steps_calculated": 58, "highest_rise_Å": 2.67, "kinetic_energy_along_the_normal_eV": 0.27, "binding_that_remains_eV": 0.13, "spare_eV": 0.08, "gained_by_changes_of_spin_state_eV": 0.03, "drift_of_the_total_energy_%_of_the_kick": 0.6}, {"kick_eV": 10.28, "outcome": "O leaves", "after_fs": 59, "steps_calculated": 54, "highest_rise_Å": 2.68, "kinetic_energy_along_the_normal_eV": 0.73, "binding_that_remains_eV": 0.13, "spare_eV": 0.54, "gained_by_changes_of_spin_state_eV": 0.04, "drift_of_the_total_energy_%_of_the_kick": 0.6}, {"kick_eV": 14.25, "outcome": "O leaves", "after_fs": 38, "steps_calculated": 48, "highest_rise_Å": 2.56, "kinetic_energy_along_the_normal_eV": 2.59, "binding_that_remains_eV": 0.14, "spare_eV": 2.43, "gained_by_changes_of_spin_state_eV": 0.06, "drift_of_the_total_energy_%_of_the_kick": 0.2}], "the_slowest_flight_that_left": {"about": "In r²SCAN, after the kick of 9.368 eV. The rise, the kinetic energy and the pull are along the normal, for the centre of mass of the kicked atoms with any ligands that hung on them, less any that have broken away. Their moment is that within the PAW spheres, which hold only part of it.", "columns": ["fs", "rise_Å", "kinetic_energy_eV", "the_cell's_potential_energy_eV", "pull_back_eV_per_Å", "moment_μB"], "rows": [[7.97, 0.52, 3.08, 2.04, 1.66, 0.0], [17.2, 1.04, 2.18, 3.74, 1.89, 0.68], [27.83, 1.52, 1.27, 4.98, 1.83, 1.02], [43.35, 2.01, 0.58, 5.94, 0.92, 1.28], [66.94, 2.53, 0.3, 6.66, 0.27, 1.46]], "hardest_pull_eV_per_Å": 2.04, "at_a_rise_of_Å": 1.2, "as_O_comes_clear": {"angle_from_the_normal_deg": 68, "kinetic_energy_of_its_sideways_motion_eV": 1.71, "kinetic_energy_of_the_slab_eV": 0.69, "largest_move_of_an_atom_of_the_slab_Å": 0.58}}, "least_energy_of_a_particle_that_could_give_the_kick": {"about": "By the kinematics of one elastic head-on collision, from the r²SCAN threshold. They hold only for one direct hit from behind the atom, as by an electron that has crossed a thin foil, and aren't thresholds for a plasma's ions.", "an_ion_eV": {"He": 14.3, "Ne": 9.31, "Ar": 11.2, "Kr": 17.1, "Xe": 23.7}, "an_electron_keV": 63.1}, "tests_of_the_method": {"The frozen removal energy in r²SCAN on a shifted 2×2 mesh": {"eV": 6.42, "difference_eV": 0.09, "difference_%": 1.5}}, "structure": {"about": "In Å, with atoms counted from 0.", "cell": [[11.595, 0.0, 0.0], [-2.913, 11.854, 0.0], [0.0, 0.0, 23.2]], "symbols": ["Ga", "Ga", "Ga", "Ga", "Ga", "Ga", "Ga", "Ga", "O", "O", "O", "O", "O", "O", "O", "O", "O", "O", "O", "O", "Ga", "Ga", "Ga", "Ga", "Ga", "Ga", "Ga", "Ga", "O", "O", "O", "O", "O", "O", "O", "O", "O", "O", "O", "O", "Ga", "Ga", "Ga", "Ga", "O", "O", "O", "O", "O", "O", "Ga", "Ga", "Ga", "Ga", "O", "O", "O", "O", "O", "Ga", "Ga", "Ga", "Ga", "O", "O", "O", "Ga", "Ga", "Ga", "Ga", "O", "O", "O", "O", "O", "O", "O", "O", "O", "O", "Ga", "Ga", "Ga", "Ga", "O", "O", "O", "O", "O", "O", "Ga", "Ga", "Ga", "Ga", "O", "O", "O", "O", "O", "Ga", "Ga", "Ga", "Ga", "O", "O", "O", "Ga", "Ga", "Ga", "Ga", "O", "O", "O", "O", "O", "O", "O", "O", "O", "O"], "positions": [[2.92, 7.38, 2.366], [8.718, 7.38, 2.366], [-0.049, 4.481, 2.366], [5.748, 4.481, 2.366], [1.456, 10.06, 2.404], [7.253, 10.06, 2.404], [1.415, 1.8, 2.404], [7.212, 1.8, 2.404], [-1.263, 7.878, 2.001], [4.535, 7.878, 2.001], [4.134, 3.983, 2.0], [9.931, 3.983, 2.0], [1.372, 8.219, 2.035], [7.17, 8.219, 2.035], [1.499, 3.641, 2.036], [7.296, 3.641, 2.036], [1.456, 0.069, 2.014], [7.253, 0.069, 2.014], [1.416, 11.791, 2.014], [7.213, 11.791, 2.014], [4.34, 0.983, 3.488], [10.137, 0.983, 3.488], [-1.469, 10.877, 3.488], [4.329, 10.877, 3.488], [3.006, 4.064, 3.47], [8.803, 4.064, 3.47], [-0.135, 7.796, 3.471], [5.663, 7.796, 3.471], [0.068, 2.008, 3.723], [5.866, 2.008, 3.723], [2.803, 9.852, 3.722], [8.6, 9.852, 3.722], [2.818, 2.07, 3.684], [8.616, 2.07, 3.684], [0.053, 9.79, 3.684], [5.85, 9.79, 3.684], [0.099, 5.854, 3.574], [5.896, 5.854, 3.574], [2.772, 6.006, 3.574], [8.57, 6.006, 3.574], [2.857, 6.94, 5.203], [0.017, 4.921, 5.203], [1.515, 9.952, 5.204], [1.353, 1.906, 5.201], [-1.303, 7.763, 5.086], [4.176, 4.099, 5.084], [1.292, 7.968, 5.154], [1.58, 3.893, 5.152], [1.479, -0.026, 5.128], [4.309, 0.031, 5.127], [4.356, 1.058, 6.675], [-1.487, 10.803, 6.677], [3.049, 4.078, 6.639], [-0.18, 7.784, 6.644], [0.143, 1.971, 6.697], [2.785, 2.077, 6.63], [0.084, 9.783, 6.635], [0.047, 5.887, 6.751], [2.829, 5.975, 6.752], [2.869, 6.988, 8.337], [0.002, 4.87, 8.332], [1.43, 9.961, 8.093], [1.437, 1.906, 8.086], [-1.382, 8.015, 8.146], [4.255, 3.841, 8.141], [-1.467, 11.84, 8.203], [3.081, 3.821, 9.69], [-0.026, 11.862, 9.422], [4.338, 5.926, 10.926], [-0.206, 8.036, 9.692], [7.353, 3.804, 8.307], [5.806, 6.038, 9.69], [2.87, 5.815, 9.69], [1.319, 8.06, 8.317], [2.724, 9.893, 6.702], [1.419, 11.881, 8.205], [-0.406, 13.68, 9.691], [4.045, 4.136, 11.218], [0.354, 10.043, 9.691], [4.627, 7.716, 11.22], [8.654, 6.94, 5.203], [5.814, 4.921, 5.203], [7.312, 9.952, 5.204], [7.15, 1.906, 5.201], [4.494, 7.763, 5.086], [9.974, 4.099, 5.084], [7.089, 7.967, 5.154], [7.378, 3.893, 5.152], [7.276, -0.026, 5.128], [10.106, 0.031, 5.127], [10.154, 1.058, 6.675], [4.311, 10.803, 6.677], [8.847, 4.077, 6.639], [5.617, 7.783, 6.644], [5.941, 1.971, 6.697], [8.582, 2.076, 6.63], [5.881, 9.783, 6.635], [5.845, 5.887, 6.751], [8.626, 5.975, 6.752], [8.666, 6.988, 8.337], [5.799, 4.87, 8.332], [7.228, 9.961, 8.093], [7.234, 1.906, 8.086], [4.415, 8.016, 8.146], [10.052, 3.841, 8.141], [4.331, 11.84, 8.203], [8.878, 3.821, 9.69], [5.772, 11.862, 9.422], [10.135, 5.926, 10.926], [5.591, 8.036, 9.692], [13.15, 3.804, 8.307], [11.604, 6.038, 9.69], [8.668, 5.815, 9.689], [7.116, 8.06, 8.317], [8.522, 9.893, 6.702], [7.217, 11.881, 8.205], [5.392, 13.68, 9.691], [9.843, 4.136, 11.218], [6.151, 10.043, 9.691], [10.424, 7.716, 11.22]], "held_atoms": [0, 1, 2, 3, 4, 5, 6, 7, 8, 9, 10, 11, 12, 13, 14, 15, 16, 17, 18, 19, 20, 21, 22, 23, 24, 25, 26, 27, 28, 29, 30, 31, 32, 33, 34, 35, 36, 37, 38, 39], "kicked_atoms": [79], "direction_of_the_kick": [-0.691, -0.331, 0.643], "moves_of_over_0.2_Å_by_the_end_of_the_trial_at_9.368_eV": {"Ga 68": [-0.38, -0.15, 0.42], "O 71": [-0.22, 0.14, 0.22], "O 77": [0.07, -0.17, -0.13], "O 79": [-3.12, -2.66, 2.67], "Ga 100": [-0.05, 0.11, 0.19]}}, "run_times": ["r²SCAN relaxation in VASP (120 atoms): 1,252 s on 32 vCPUs (AMD EPYC).", "single point in VASP (r²SCAN), 8 runs (119 to 120 atoms): 253 to 1,481 s each on 32 vCPUs (AMD EPYC, Intel Xeon).", "single points of a free atom or molecule in VASP, in several spin states (r²SCAN) (1 atoms): 37 s on 16 vCPUs (AMD EPYC).", "a leg of a r²SCAN trajectory in VASP, 14 runs (120 atoms): 2,019 to 6,308 s each on 32 vCPUs (AMD EPYC, Intel Xeon).", "single points in VASP (r²SCAN, r²SCAN+rVV10, PBEsol, RPBE), 2 runs (119 to 120 atoms): 335 to 391 s each on 32 vCPUs (AMD EPYC).", "single points of a free atom or molecule in VASP, in several spin states (r²SCAN, r²SCAN+rVV10, PBEsol, RPBE) (1 atoms): 45 s on 16 vCPUs (AMD EPYC).", "r²SCAN single point in VASP, with Bader's charges by critic2 (120 atoms): 233 s on 32 vCPUs (AMD EPYC).", "single points in VASP (r²SCAN, HSE06), 2 runs (119 to 120 atoms): 1,118 to 1,524 s each on 32 vCPUs (AMD EPYC).", "single points of a free atom or molecule in VASP, in several spin states (r²SCAN, HSE06) (1 atoms): 55 s on 16 vCPUs (AMD EPYC)."]}